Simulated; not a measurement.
{"material": "amorphous In₃₀Zn₂₉Sn₂₇Ge₁₄ oxide", "nominal_atomic_percent": {"Ge": 5.47, "In": 11.72, "O": 60.94, "Sn": 10.55, "Zn": 11.33}, "how_its_cells_were_made": "The learned potential PET-MAD-S 1.6 cooled 6 melts of about 102 atoms (starting temperature 3200 to 3900 K) at 70 to 87 K/ps, with its pressure corrected to DFT's, to 45% of their starting temperature, and then to 300 K in a few ps. VASP, in r²SCAN+rVV10 without spin, then relaxed each glass's atoms and volume at 0 K. Springs kept the hot anions from pairing. So fast a quench leaves more disorder than a real glass has, and the composition may really crystallise or unmix.", "cell": "Number 5 of 6. One cell's values scatter about the glass's.", "atoms_in_the_cell": {"Ge": 6, "In": 12, "O": 63, "Sn": 11, "Zn": 11}, "structure": {"method": "A learned potential's quench, last relaxed in r²SCAN+rVV10 by our DFT code.", "cubic_cell_side_angstrom": 10.877, "positions_angstrom": {"Ge": [[5.36, 9.51, 2.76], [0.53, 4.63, 10.8], [4.9, 7.57, 9.5], [8.54, 6.14, 5.9], [0.32, 6.96, 2.4], [4.1, 3.9, 5.34]], "In": [[3.59, 4.24, 1.74], [3.33, 4.48, 8.81], [7.97, 6.1, 10.2], [3.7, 10.74, 0.1], [1.59, 10.0, 7.98], [9.8, 9.16, 9.82], [6.01, 3.18, 10.12], [9.28, 3.3, 5.37], [6.68, 1.3, 5.66], [6.97, 0.12, 10.6], [9.89, 9.27, 4.75], [9.06, 3.48, 8.6]], "O": [[9.75, 7.58, 3.29], [0.71, 8.32, 8.96], [0.72, 9.86, 3.65], [9.53, 5.07, 6.88], [1.91, 7.57, 1.83], [4.24, 4.13, 10.66], [9.41, 3.25, 2.45], [1.53, 3.86, 1.37], [7.6, 1.2, 1.48], [5.18, 1.02, 10.01], [6.64, 8.26, 2.73], [4.15, 6.41, 8.36], [5.57, 0.01, 3.94], [10.77, 0.21, 9.11], [6.01, 8.53, 5.96], [7.85, 1.93, 9.7], [7.98, 6.52, 1.37], [1.13, 6.31, 6.99], [3.2, 9.06, 7.13], [2.85, 4.08, 6.62], [1.19, 6.6, 3.93], [8.21, 9.46, 0.21], [4.41, 5.99, 2.43], [10.41, 2.94, 10.58], [8.38, 10.06, 8.37], [5.56, 4.81, 5.53], [5.93, 6.69, 10.59], [10.27, 2.31, 7.35], [1.72, 5.94, 10.33], [1.51, 3.64, 9.38], [3.57, 8.49, 10.21], [8.78, 7.49, 8.82], [8.71, 10.0, 3.17], [3.39, 6.54, 5.39], [2.59, 0.79, 8.73], [5.47, 9.92, 1.04], [4.65, 2.49, 2.27], [3.37, 10.61, 2.3], [3.02, 0.24, 5.21], [7.58, 2.23, 4.02], [4.76, 2.3, 5.12], [10.43, 8.11, 0.79], [7.3, 4.55, 9.01], [10.59, 5.51, 1.54], [7.07, 6.39, 6.88], [4.26, 8.68, 3.9], [1.86, 1.64, 3.34], [2.2, 1.36, 0.58], [1.59, 9.87, 0.22], [8.4, 5.2, 4.44], [7.14, 3.92, 0.96], [10.0, 5.25, 9.71], [5.96, 8.76, 8.8], [2.97, 4.17, 4.0], [7.7, 2.84, 6.74], [10.28, 1.59, 4.45], [8.4, 10.83, 5.78], [4.96, 3.21, 8.17], [0.26, 4.05, 4.58], [5.42, 0.23, 6.9], [0.16, 10.29, 6.43], [8.99, 7.88, 6.05], [10.59, 1.08, 1.77]], "Sn": [[8.92, 1.07, 3.0], [4.44, 9.78, 5.72], [0.47, 2.99, 2.85], [9.52, 0.48, 7.34], [1.64, 5.28, 5.35], [3.85, 1.25, 3.61], [1.34, 10.81, 2.0], [1.67, 7.89, 10.76], [8.52, 8.43, 1.89], [7.42, 8.45, 7.47], [1.1, 1.74, 9.86]], "Zn": [[4.44, 1.32, 8.14], [2.8, 7.21, 7.15], [6.41, 4.29, 7.24], [5.97, 6.61, 1.68], [5.34, 6.73, 5.64], [3.15, 7.13, 3.43], [8.68, 2.66, 0.56], [8.75, 5.09, 2.46], [10.55, 6.44, 8.2], [6.54, 2.74, 2.41], [1.09, 0.49, 4.94]]}}, "density": {"method": "The volume that VASP's r²SCAN+rVV10 gave after the learned potential's quench.", "known_error": "It was 4% from the measured density (root mean square) in 45 oxide glasses and dense films.", "g_per_cm3": 6.25}, "thermal_conductivity": {"method": "Calculated by the harmonic theory of Allen and Feldman, in r²SCAN+rVV10 without spin, by our plane-wave PAW DFT code. That relaxed the cell's atoms again at its volume, to 0.003 eV/Å, and found its force constants by perturbation theory, at 500 eV and Γ. They were interpolated to 4×4×4 wavevectors, with the long-ranged forces of the Born charges. A mode's diffusivity sums its couplings to the others by the heat flux, and we gave that sum's delta function a Gaussian's standard deviation of 1 meV, which is four spacings of the lower half of the modes. The modes have Bose–Einstein statistics, and the structure is frozen at every temperature. Anharmonicity, the long free paths of sound waves, any electrons' heat and a film's interfaces are left out.", "known_error": "It usually reads low, and it failed its check on films. For about 55 bulk oxide glasses at room temperature, it gave a median 0.8 of the measured value, and 0.65 to 1.1 for eight in ten. About a quarter of those were measured as diffusivities, which we multiplied by our own heat capacities. For 19 oxide and nitride films the median was 0.8 too, but that range was 0.5 to 1.6, and it predicted the changes between one laboratory's films no better than assuming none. In–Zn and In–Ga–Zn oxides read 0.45 to 0.75, and no oxide of Hf or Zr could be checked. Other temperatures are nearly unchecked, and the cold values can be much lower still, as Si₃N₄'s was at 100 K.", "cautions": ["Some of these results are doubtful; see the notes after them."], "at_300_k_w_per_m_k": 0.777, "along_x_y_and_z_at_300_k_w_per_m_k": [0.852, 0.753, 0.726], "by_temperature_w_per_m_k": {"100 K": 0.442, "150 K": 0.579, "200 K": 0.671, "250 K": 0.734, "300 K": 0.777, "400 K": 0.829, "500 K": 0.857, "600 K": 0.873}, "notes_on_the_results": {"cautions": ["In this cell, the Bragg reflections are near or over our limit for a glass, so there may be some crystalline order."]}}, "dielectric_response": {"method": "Perturbation theory in r²SCAN+rVV10 by our DFT code, on a shifted 2×2×2 mesh, with the ions' part from the harmonic modes at Γ. One soft mode can dominate that part in a cell.", "known_error": "These weren't themselves checked against measurements. In 356 oxide cells both constants were a median 2% above those of a method in VASP, whose static constant erred by about 25% against measured oxides. That one was 1.6 to 1.8 times too high for five of nine films with much La or Zr, and only 0.4 to 0.6 of the four highest measured constants, those of Nb₂O₅, SrTa₂O₆, LaLuO₃ and a bismuth borate.", "electronic_dielectric_constant": 4.17, "static_dielectric_constant": 17.1, "mean_born_charges_e": {"Ge": 3.56, "In": 3.34, "O": -2.06, "Sn": 4.01, "Zn": 2.18}}, "run_times": ["r²SCAN+rVV10 relaxation, perturbation theory with a field and Allen–Feldman sums in our DFT code (103 atoms): 716 s on 16 vCPUs (AMD EPYC)."]}